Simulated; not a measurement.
{"step": "H2* → 2 H*", "covered_by": "I*, 12 in the cell, or 8.6 a nm²", "face": "Al₃Ti(110)", "about": "Part of a network of reactions for the thermal atomic layer deposition of Al3Ti on itself. The slab was cut from the crystal at rev-vdW-DF2's lattice (a = 3.833, c = 8.610 Å), and is 8.1 Å thick, with its lowest 57% of atoms held and Al outermost. In rev-vdW-DF2 it had the lowest surface energy of 23 endings of 9 low-index faces that aren't polar, each in its smallest cell, at chemical potentials midway between those of the film's equilibria with its two neighbouring solids. In rev-vdW-DF2's tests of this slab with Cl, CO and an adatom, a finer k-mesh than the energies' moved an energy of adsorption by up to 0.03 eV (1.9%), a wider cell (where the site was the same) by 0.007 eV (0.5%), and more held layers by 0.07 eV (4.5%), where the percentages are of those energies' mean size.", "method": "Plane-wave PAW DFT in our DFT code. rev-vdW-DF2 made the structures and vibrations, from starts that learned potentials proposed, and r²SCAN+rVV10, optB88-vdW and RPBE are single points on those structures. optB88-vdW is close kin to rev-vdW-DF2, so their agreement shows little. RPBE has no dispersion, so it binds large fragments too weakly, to the slab and to each other. A star marks what is adsorbed. Energies are electronic, with no zero-point energy unless they say so. PET-MAD ran with D3 dispersion. The slab is Al66Ti18, with its lowest 48 atoms held, in a cell of 1.40 nm² by 25 Å, with a dipole correction. Its k-mesh is 2×2 shifted for structures and 3×3 shifted for energies, which are extrapolated from a Gaussian smearing of 0.2 eV. Each energy had a search for lower electronic states. rev-vdW-DF2's also tested for a magnet, and the other methods have spin only where it found one. In a bond or a structure the slab's atoms are marked (s) and the layer's (l), and z is from the slab's highest atom under the layer alone. Atoms count as bonded within 1.22 times the sum of their covalent radii plus 0.1 Å, and hollows of different stacking aren't told apart. Wavenumbers are with the slab held still, so by the reduced mass the stretch of a bond to one of its atoms is too low, by up to about half where that atom is much the lighter. The layer is held still too, so the stretch of a heavy atom's bond to one of its light atoms can be several times too low. The layer's copies are spectators, and whatever the equation names is added to them. Every structure has that same count, which stay whole on the slab but are arranged anew, and its energy is taken against the layer alone, as its own search arranged it, which needn't be the lowest way. What is added can squeeze the spectators into the rest of a small cell, which can cost more than on a wide face at this coverage. Only a metal atom that is added, bare or in a complex, may bond to spectators, and not if one of its ligands is their like. Any other bond to one counts as another species, and so as another step. Whether such a layer would form, or last at a process's temperature, isn't tested here. Each reactant and product is at its lowest found, in a cell of its own with the whole layer. But H2* was sought by landing the free molecule, so a lower form may lie behind a barrier. A path may pass through such a form, and the values still count from the given one.", "the_layer_alone_in_rev-vdW-DF2": {"copies_by_their_bonds": {"I to 2 Al and 1 Ti": 5, "I to 1 Al": 5, "I to 2 Al": 2}, "it_rebuilds_the_face": "It moves atoms of the slab by up to about 1.7 Å."}, "search": "The learned potential PET-MAD began 18 scans and 40 guesses with the bonds half made, tried tops in 144 further arrangements of the spectators, and refined the lowest. DFT tried 2 of its lowest paths, and a lower one may exist. Moves between sites, of the spectators too, are taken to be faster than the step.", "known_errors": ["Against 15 barriers of small molecules on Ru, Rh, Ir and NiAl, derived from measurements (three are those of functionals that match molecular beams, one of them RPBE), the mean absolute error was 0.41 eV (46% of the mean size) in rev-vdW-DF2, 0.50 (55%) in r²SCAN+rVV10, 0.35 (39%) in optB88-vdW and 0.16 (18%) in RPBE. On average rev-vdW-DF2 put the 7 from the gas 0.56 eV (77%) too low, the 5 splittings on the surface 0.29 eV (31%) too low and the 3 recombinations 0.28 eV (22%) too high. In rev-vdW-DF2, 29 differences between them of over 0.2 eV (0.87 on average) were 58% off, and 86% had the right sign. So rev-vdW-DF2 missed our pass mark (0.2 eV and 25%, with differences under 50% off and 85% right in sign). RPBE met it. Trends between faces are barely tested. No measured case had a halogen, a precursor or a large ligand, or was on Mo or a silicide.", "That check is of clean faces. Among spectators only two values were checked, water's binding among O on Ru and CO's barrier to burning among O on Rh (with 0.44 of a layer, against the measured 0.5), and the mean absolute error was 0.18 eV (20% of the mean size) in rev-vdW-DF2, 0.33 (37%) in r²SCAN+rVV10, 0.18 (21%) in optB88-vdW and 0.27 (30%) in RPBE. These are too few for a pass.", "A lower arrangement may exist. A fragment that is no step's reactant has seldom had such a start.", "Of 161 random states and tops on covered faces, a search twice as long from another seed found one lower by over 0.1 eV for 29 (18%), by 1.12 eV at most, and only a higher one for 25. It found one for 1 of the 2 that had none.", "In 14 random cases with no spin in the narrower cells, VASP's r²SCAN+rVV10 gave the saddles' heights over their two ends within 0.008 eV of this program's on average (1.0% of their mean size), and 0.04 eV at worst."], "outcome": "The top is a saddle that was converged on DFT's forces, with a negative curvature along its mode. DFT relaxations from its two sides gave the structures before and after it. Those could stop at 0.05 eV/Å, so either may be a shelf and no true minimum.", "top_above_the_reactants_eV": {"covered": {"r²SCAN+rVV10": 1.33, "RPBE": 1.66}, "clean": {"rev-vdW-DF2": 0.45, "r²SCAN+rVV10": 0.46, "optB88-vdW": 0.47, "RPBE": 0.55}}, "top_above_the_free_molecule_eV": {"covered": {"r²SCAN+rVV10": 1.26, "optB88-vdW": 1.32, "RPBE": 1.68, "signs": "agree"}, "clean": {"rev-vdW-DF2": 0.4, "r²SCAN+rVV10": 0.41, "optB88-vdW": 0.41, "RPBE": 0.56}}, "top_above_the_products_eV": {"covered": {"rev-vdW-DF2": 1.87, "r²SCAN+rVV10": 1.94, "optB88-vdW": 1.86, "RPBE": 1.89, "range": "0.08 eV, 4% of their mean size (0.08 eV without RPBE)"}, "clean": {"rev-vdW-DF2": 0.7, "r²SCAN+rVV10": 0.78, "optB88-vdW": 0.68, "RPBE": 0.54}}, "reaction_energy_eV": {"covered": {"rev-vdW-DF2": -0.46, "r²SCAN+rVV10": -0.62, "optB88-vdW": -0.45, "RPBE": -0.23, "range": "0.39 eV, 89% of their mean size (0.17 eV without RPBE)", "signs": "agree"}, "clean": {"rev-vdW-DF2": -0.25, "r²SCAN+rVV10": -0.32, "optB88-vdW": -0.21, "RPBE": 0.02}}, "rates": {"about": "By transition-state theory, at kT/h over the highest in free energy of the top and the two sides, with no tunnelling, diffusion or count of equivalent paths. Where two fragments meet, a constant is per site, and is to be multiplied by both coverages. The adsorbate's atoms vibrate harmonically on a rigid slab, with imaginary modes and those under 50 cm⁻¹ raised to that, which understates the entropy of what is loosely bound. They leave out the layer's own vibrations and the entropy of its arrangements.", "°C": [200, 300, 400], "forward": {"rev-vdW-DF2_zero_point_change_to_the_top_eV": -0.01, "rev-vdW-DF2_prefactor_over_the_top_at_300_°C_per_s": "3.3e+10", "log10_rate_constant_per_s": {"rev-vdW-DF2": [-4.3, -1.8, -0.1], "r²SCAN+rVV10": [-3.4, -1.1, 0.5], "optB88-vdW": [-4.3, -1.8, -0.1], "RPBE": [-6.9, -4.0, -2.0], "range": [3.5, 2.9, 2.5], "range_without_RPBE": [0.9, 0.7, 0.6]}}, "backward": {"rev-vdW-DF2_zero_point_change_to_the_top_eV": -0.09, "rev-vdW-DF2_prefactor_over_the_top_at_300_°C_per_s": "1.4e+13", "log10_rate_constant_per_s": {"rev-vdW-DF2": [-5.9, -2.5, -0.1], "r²SCAN+rVV10": [-6.6, -3.1, -0.6], "optB88-vdW": [-5.8, -2.4, 0.0], "RPBE": [-6.0, -2.6, -0.2], "range": [0.8, 0.7, 0.6], "range_without_RPBE": [0.8, 0.7, 0.6]}}, "from_the_gas": {"about": "Of an ideal gas that is trapped at every collision, and then either leaves or takes this step, on 15 sites a nm². It assumes a free way to where the path begins, which may be a ready hole in the layer, so the real chance may be orders of magnitude lower.", "collisions_per_site_and_s_at_10_Pa": [57000.0, 52000.0, 48000.0], "log10_chance_per_collision_if_the_way_in_is_free": {"rev-vdW-DF2": [-16.2, -13.7, -12.0], "r²SCAN+rVV10": [-15.4, -13.0, -11.4], "optB88-vdW": [-16.0, -13.5, -11.8], "RPBE": [-19.8, -16.6, -14.4], "range": [4.4, 3.6, 3.0], "range_without_RPBE": [0.8, 0.7, 0.6]}}}, "in_rev-vdW-DF2": {"apart": {"H2*": "it lies clear of the slab", "H*": "H to 2 Al and 1 Ti"}, "along_the_path": {"before": {"eV_against_the_top_on_the_structures_mesh": -0.39, "parting_H1–H2_Å": 0.82, "bonded": "H to 1 Al"}, "top": {"eV_against_the_top_on_the_structures_mesh": 0.0, "parting_H1–H2_Å": 0.94, "bonded": "H to 2 Al; H to 1 Al"}, "after": {"eV_against_the_top_on_the_structures_mesh": -1.39, "parting_H1–H2_Å": 2.37, "bonded": "H to 2 Al; H to 2 Al and 1 Ti"}}, "at_the_top": {"bonds_to_the_slab_Å": {"H1–Al(s)": [1.93, 1.98], "H2–Al(s)": [1.92]}, "own_bonds_Å": {"H1–H2": 0.94}, "bader_charge_e": -0.63, "bader_charges_e": {"H1": -0.38, "H2": -0.25}, "work_function_eV": {"the_layer_alone": 5.08, "with_it": 5.09}, "wavenumbers_cm-1": "602i 549 748 806 1017 1710", "to_the_nearest_spectators_Å": ["H1–I(l) 2.98", "H1–I(l) 3.02", "H1–I(l) 3.04"], "structure_Å": "H1 0.00 0.00 -0.17; H2 0.48 0.69 -0.57; Al(s) 1.44 -0.87 -1.12; Al(s) -1.57 -0.71 -1.14; I(l) -1.24 -2.57 0.72; I(l) 0.42 1.59 2.36; I(l) -2.81 0.85 0.62"}}, "notes": ["On the clean face, the reactants are still whole on both sides of the saddle, so it only changes how they're bound. "], "doubts": ["Some of these results are doubtful; see the notes after them."], "notes_on_the_results": {"doubts": ["H2*, with the layer, moves an atom of the slab by about 1.79 Å, so it doesn't simply lie on the face as that was cut.", "H*, with the layer, moves an atom of the slab by about 1.91 Å, so it doesn't simply lie on the face as that was cut.", "In rev-vdW-DF2 1 of 3 starts of H* didn't stay as they were. The lowest of those moved an atom of the surface by 2.5 Å, 0.51 eV below the given state, which may be short-lived.", "The top, with the layer, moves an atom of the slab by about 1.72 Å, so it doesn't simply lie on the face as that was cut."]}, "run_times": ["a search for a fragment's layers with the learned potential PET-MAD (102 atoms): 2,331 s on 16 vCPUs (AMD EPYC).", "anneals by molecular dynamics, and relaxations with a learned potential, and not DFT (96 atoms): 116 s on one shared H100.", "relaxations with a learned potential, and not DFT (96 atoms): 3 s on one shared H100.", "rev-vdW-DF2 relaxation of a slab in our DFT code, 5 runs (96 atoms): 63 to 120 s each on 16 vCPUs (AMD EPYC).", "rev-vdW-DF2 single point on a slab in our DFT code, with a search for lower electronic states, 3 runs (96 to 98 atoms): 55 to 492 s each on 16 vCPUs (AMD EPYC, Intel Xeon).", "a search for a fragment's poses with the learned potential PET-MAD (86 atoms): 191 s on 16 vCPUs (Intel Xeon).", "a search for a step's saddles with the learned potential PET-MAD, 2 runs (86 to 98 atoms): 923 to 2,584 s each on 16 vCPUs (AMD EPYC).", "a search for a fragment's poses among spectators with the learned potential PET-MAD (98 atoms): 619 s on 16 vCPUs (AMD EPYC).", "rev-vdW-DF2 search for a saddle and its ends in our DFT code, with the learned potential PET-MAD choosing the steps (98 atoms): 1,120 s on 16 vCPUs (AMD EPYC).", "r²SCAN+rVV10 single point on a slab in our DFT code, with a search for lower electronic states, 2 runs (96 to 98 atoms): 143 to 194 s each on 16 vCPUs (AMD EPYC, Intel Xeon).", "optB88-vdW single point on a slab in our DFT code, with a search for lower electronic states, 2 runs (96 to 98 atoms): 52 to 66 s each on 16 vCPUs (AMD EPYC, Intel Xeon).", "RPBE single point on a slab in our DFT code, with a search for lower electronic states, 2 runs (96 to 98 atoms): 41 to 44 s each on 16 vCPUs (AMD EPYC).", "rev-vdW-DF2 force constants of an adsorbate by finite differences in our DFT code (98 atoms): 325 s on 16 vCPUs (Intel Xeon)."]}